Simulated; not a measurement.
{"formula": "Ag2MoI4O14", "space_group": "C2/c", "property": "relaxed structure and ground state", "method": {"name": "B3LYP", "program": "dft", "in_general": "The crystal is relaxed with density functional theory in a plane-wave PAW code, using B3LYP, a hybrid functional that was fitted to molecules, with a fifth of exact exchange, with spin. DFT starts from a learned potential's guess (PET-MAD or PET-OMat) where that lies near the starting structure, and from the starting structure too where the guess goes far. A few collinear magnetic orders are tried wherever a moment survives, and the relaxation keeps the starting symmetry unless such an order lowers it. All this is at 0 K, for perfectly ordered crystals, without zero-point energy, spin–orbit coupling, a Hubbard U or long-range dispersion forces. Here r²SCAN relaxes each crystal first and searches its magnetic orders. B3LYP then relaxes it again on a coarser k-mesh, and its energy is corrected to the usual mesh by the change that r²SCAN shows between the two. In HSE06, where we tested it, that leaves an error of about 2 meV per atom in an insulator, and up to 20 in a metal. Where both functionals give a crystal no moments and a gap of over 0.15 eV, and r²SCAN shows that the coarser mesh displaces its structure, that is corrected in the same way."}, "structure": {"cell": {"a": 13.013, "b": 5.936, "c": 18.177, "beta": 98.02}, "sites": [["Ag", "8f", 0.1622, 0.0198, 0.4549], ["Mo", "4e", 0, 0.9217, 0.25], ["I", "8f", 0.0454, 0.3854, 0.5868], ["I", "8f", 0.2048, 0.4874, 0.8278], ["O", "8f", 0.0064, 0.1509, 0.8566], ["O", "8f", 0.0411, 0.2931, 0.9947], ["O", "8f", 0.1041, 0.0984, 0.257], ["O", "8f", 0.1129, 0.3669, 0.7517], ["O", "8f", 0.1157, 0.4026, 0.3872], ["O", "8f", 0.1623, 0.2413, 0.5684], ["O", "8f", 0.2478, 0.2617, 0.1222]], "relaxed_in": "B3LYP", "starting_structure": "a measured one from the Crystallography Open Database", "before_relaxation": {"space_group": "C2/c", "cell": {"a": 12.629, "b": 5.703, "c": 17.521, "beta": 99.78}, "sites": [["Ag", "8f", 0.1768, 0.0036, 0.461], ["Mo", "4e", 0, 0.9341, 0.25], ["I", "8f", 0.0413, 0.3962, 0.5886], ["I", "8f", 0.213, 0.4908, 0.8254], ["O", "8f", 0.0134, 0.1367, 0.8604], ["O", "8f", 0.0485, 0.3008, 0.9992], ["O", "8f", 0.1087, 0.1181, 0.2569], ["O", "8f", 0.1119, 0.3606, 0.7482], ["O", "8f", 0.127, 0.4086, 0.3911], ["O", "8f", 0.1612, 0.2468, 0.571], ["O", "8f", 0.2321, 0.2707, 0.1258]]}}, "values": {"volume_Å3_per_atom": 16.55, "density_g_per_cm3": 4.98, "formation_energy_eV_per_atom": -0.523, "band_gap_eV": 3.79, "least_direct_gap_eV": 3.83, "magnetic_order": "none"}, "measured": ["Measured at an unlisted temperature: a = 12.629 Å, b = 5.703 Å, c = 17.521 Å and β = 99.78° (Sun et al., Dalton Transactions, 2009; COD 7024506). The relaxed volume is 11.8% larger. In the measured cell, the relaxed fractional coordinates put every atom within 0.23 Å of its measured place."], "notes_on_the_results": {"notes": ["Relaxed Ag₂MoO₂(IO₃)₄: space group C2/c, 42 atoms in the primitive cell, 16.55 Å³ per atom, 4.98 g/cm³", "Neighbours: Ag has 6 O at 2.45 to 2.77 Å [distorted AgO₆ trigonal prism]. Mo has 6 O (2 at 1.70, 2 at 1.98 and 2 at 2.25 Å, the nearest two 104° apart) [MoO₆ octahedron, uneven bonds, angles 78 to 104°]. I1 has 3 O (2 at 1.82 and 1 at 1.91 Å) [IO₃ trigonal pyramid]. I2 has 3 O (1 at 1.80, 1 at 1.81 and 1 at 1.84 Å) [IO₃ trigonal pyramid]. O1 has 1 I at 1.91 Å, 1 Mo at 1.98 Å (I–O–Mo 136°) and 1 Ag at 2.71 Å. O2, O5 and O7 have 1 I at 1.80 to 1.82 Å and 1 Ag at 2.48 to 2.61 Å (I–O–Ag 109 to 130°). O3 has 1 Mo at 1.70 Å. O4 has 1 I at 1.84 Å and 1 Mo at 2.25 Å (I–O–Mo 131°). O6 has 1 I at 1.82 Å and 2 Ag at 2.45 and 2.77 Å. The shortest Ag–Ag distance is 3.79 Å.", "Formation energy: −0.523 eV per atom, from fcc Ag (space group Fm-3m), bcc Mo (space group Im-3m), solid I₂ (space group Cmce) and O₂ molecules.", "Magnetism: no moments.", "r²SCAN had relaxed the crystal to 14.76 Å³ per atom.", "Band gap (B3LYP): 3.79 eV, indirect, from the zone-boundary point k = (1, 0, 0) to the zone-boundary point k = (0.5, 0.5, 0). The least direct gap is 3.83 eV, at the zone-boundary point k = (1, 0, 0). On this structure r²SCAN's gap is 2.37 eV, and its least direct gap is 2.40 eV. Here k is in the reciprocal axes of the conventional cell."]}, "run_times": {"this_calculation": ["The learned potential PET-MAD, first guess at the structure, which DFT may not use (42 atoms): 20 s on 4 vCPUs (AMD EPYC).", "r²SCAN single point, 2 runs (42 atoms): 11 s (15 k-points, spin-polarised) and 28 s (54 k-points) on 16 vCPUs.", "r²SCAN single point (42 atoms, 12 k-points): 33 s on 4 vCPUs (Intel Xeon).", "r²SCAN relaxation, 2 runs (42 atoms): 22 s (80 k-points, 2 steps) and 26 s (15 k-points, 12 steps) on 16 vCPUs (AMD EPYC).", "B3LYP relaxation (42 atoms, 12 k-points, 12 steps): 4.9 min on 16 vCPUs (AMD EPYC).", "r²SCAN single point with band energies, 2 runs (42 atoms, 15 k-points): 21 s (bands at 52 k-points) and 30 s (bands at 29 k-points) on 16 vCPUs.", "B3LYP single point with band energies (42 atoms, 15 k-points, bands at 3 k-points): 56 s on 32 vCPUs (AMD EPYC).", "Together these used 2.5 vCPU-hours."]}}